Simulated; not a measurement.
{"material": "amorphous SiO₂/largely crystalline HfO₂ with an oxide layer of 75% Be and 25% Tb", "family": "dipole layers between amorphous silica and largely crystalline hafnia", "design": {"dopant": "Be", "codopant": "Tb", "share": 25}, "added_cations_1e14_per_cm2": {"Be": 5.44, "Tb": 1.81}, "method": "Learned potentials made this structure. NEP89 quenched the two films, and PET-MAD relaxed them, and then, with every mass set to 25 u, melted the middle of the stack at 5000 K, held it at 3200 K for 4.5 ps, cooled it to 1400 K in 9 ps and then to 100 K, and relaxed it. r²SCAN in our DFT code at 500 eV (PAW, Γ point, dipole correction) then relaxed it for up to 12 steps, towards 0.12 eV/Å. Atoms tagged 0 stayed where the potentials put them, and those tagged 2 moved as one body. The undoped stacks' and crystalline oxides' values were calculated beforehand in our DFT code, with the same PAW files. A threshold shift is the vacuum step of a blank, which is the same stack with a layer of HfO₂, less this stack's. The learned potential is poor for open 4f shells, so it melted Y in place of Tb, and only the DFT relaxation tells the two apart. There Tb is trivalent, with its 4f electrons held in the core, so their levels are left out of the gap.", "check_against_measurements": "This method missed its check: for six elements, differences between mean shifts were 0.32 V off, where 0.25 was allowed and predicting no change gives 0.44. That supports a large change's direction, and not its size. The other quantities are unchecked. No measured shift was compared for Be. No measured shift was compared for Tb.", "limits": "There is no silicon channel, gate metal or fixed charge, and the layer was put at the interface by hand. The potentials have no explicit long-range electrostatics. PET-MAD's energies favour large dipoles more than r²SCAN's do, so it probably exaggerates differences between layers. The slab's free faces can set its gap. The melt's height is fixed by an assumed volume for each oxide, which the added thickness mostly repeats.", "note": "This is one small glass. Its step scatters from glass to glass by 0.6 to 1.2 V, depending on the layer, so only the mean of many is a prediction. A state's shares are as our DFT code divides it among the atoms, and another division would give other shares.", "caution": "Some of these results are doubtful; see the notes after them.", "zero_of_the_shifts": "The blank only adds HfO₂ to HfO₂, which should shift nothing, yet its vacuum step lies 0.26 ± 0.05 V from that of the stack with no layer, for an unknown cause. So the zero of these shifts is unsure by about that much, and those from the blank were mostly more negative than the measured ones. This layer's mean shift is negative from the blank and positive from the stack with no layer, so the calculation doesn't show which way it moves a threshold.", "threshold_shift_of_all_cells_V": {"mean": -0.131, "standard_error": 0.073, "cells": 128, "mean_from_the_stack_with_no_layer": 0.133}, "r2SCAN": {"vacuum_step_hafnia_less_silica_eV": -0.716, "slab_gap_eV": 4.345, "highest_filled_state_shares": {"O": 0.93, "Si": 0.0, "Hf": 0.04, "Be": 0.02, "Tb": 0.0}, "lowest_empty_state_shares": {"O": 0.39, "Si": 0.0, "Hf": 0.6, "Be": 0.0, "Tb": 0.0}, "threshold_shift_V": -0.168, "largest_force_left_eV_per_angstrom": 0.114, "dopants": {"Be": {"effective_coordination_number": 2.94, "oxygen_bond_angstrom": 1.543, "share_of_its_oxygens_on_Si": 0.43, "share_of_its_oxygens_on_Hf": 0.5}, "Tb": {"effective_coordination_number": 5.47, "oxygen_bond_angstrom": 2.329, "share_of_its_oxygens_on_Si": 0.82, "share_of_its_oxygens_on_Hf": 0.18}}, "Si_O_Si_bridges": 42, "oxygens_on_one_Si": 12, "O_O_bonds": 0}, "structure_from_the_learned_potentials": {"cell_angstrom": [10.5, 10.5, 28.0], "elements": "O Si O O O O Si O O O Si O O Si O O Si Si Si O O Si O O O Si Si O Si O O O Si O O Si Si O O Si O Si O Si O O O O Si Si O O Si O O Si O O Si O O O O O O O Si O O O Si O O O Hf O O O O O Hf O O Hf O O Hf O O O Hf O O O Hf O O O Hf O Hf O O O O O O O O O O O Hf O O Hf Hf Hf O O Hf O O Hf Hf Hf Hf Hf Hf Hf O O O Hf Hf Hf O O O O O O Hf O O O Be Tb O Tb O O O Be O Be Be Be Be O O", "tags": "01001000101100110111010010110011010010011000100000010010000101110110111111221222111211221221211221211122211212222211212222212122211111112111121211111111111111111", "positions_angstrom": [[7.891, 5.193, 6.376], [9.26, 2.006, 10.673], [6.822, 0.282, 8.106], [1.609, 0.13, 8.056], [2.09, 1.499, 10.256], [0.536, 1.276, 5.935], [8.693, 3.921, 7.04], [8.406, 7.182, 8.077], [3.584, 9.155, 12.341], [0.491, 7.145, 7.97], [8.88, 4.752, 10.157], [7.851, 1.832, 9.892], [2.058, 3.404, 5.426], [9.74, 7.282, 9.016], [9.787, 6.087, 10.086], [6.983, 8.737, 9.931], [4.563, 2.6, 8.315], [3.863, 4.156, 13.198], [2.153, 6.337, 14.637], [7.495, 5.085, 10.897], [5.439, 8.671, 7.809], [10.035, 8.66, 11.502], [3.94, 5.146, 5.287], [1.858, 6.798, 5.697], [2.65, 5.583, 10.104], [4.308, 0.776, 5.986], [6.811, 5.379, 12.417], [0.465, 7.544, 12.161], [6.03, 9.64, 8.96], [7.02, 7.79, 5.903], [6.124, 9.602, 12.188], [4.224, 1.103, 11.988], [7.302, 1.797, 8.372], [9.933, 8.627, 9.862], [4.41, 7.724, 5.542], [0.564, 7.515, 6.373], [6.966, 8.338, 11.52], [9.622, 7.086, 5.745], [4.414, 2.258, 5.237], [3.331, 2.154, 11.047], [10.444, 10.114, 11.995], [1.221, 1.483, 8.859], [6.127, 2.892, 8.412], [3.434, 6.524, 6.023], [2.475, 7.832, 14.112], [3.928, 3.719, 7.36], [5.436, 10.142, 5.629], [4.317, 1.161, 7.578], [8.194, 6.815, 6.497], [3.628, 3.622, 5.771], [8.135, 2.38, 7.088], [2.716, 5.387, 13.353], [0.884, 2.815, 6.355], [3.536, 6.479, 7.633], [10.238, 1.397, 9.514], [1.424, 10.497, 6.434], [8.848, 4.271, 8.601], [2.868, 0.084, 5.698], [5.616, 8.594, 6.192], [9.678, 3.557, 10.907], [0.703, 9.109, 6.116], [6.258, 6.965, 11.935], [3.018, 3.316, 12.082], [4.857, 10.165, 9.964], [10.112, 3.799, 6.267], [4.187, 2.752, 9.844], [2.878, 6.714, 9.058], [1.507, 2.741, 7.872], [5.226, 4.858, 12.665], [8.497, 8.307, 12.067], [4.678, 10.083, 11.584], [2.85, 8.11, 9.751], [10.022, 8.777, 18.918], [6.695, 8.499, 18.72], [10.113, 0.646, 21.233], [8.366, 10.03, 20.946], [8.48, 8.938, 16.862], [6.614, 9.708, 22.758], [8.364, 7.306, 20.754], [8.361, 2.057, 20.747], [10.221, 4.897, 16.679], [3.247, 5.868, 15.697], [9.829, 3.456, 18.22], [4.862, 8.56, 22.336], [10.065, 6.199, 19.167], [6.517, 0.861, 19.03], [1.362, 8.562, 22.339], [1.362, 4.784, 20.949], [6.332, 10.178, 15.363], [4.862, 10.031, 20.944], [8.362, 3.308, 22.333], [1.483, 3.72, 16.935], [8.363, 4.781, 20.947], [3.259, 3.393, 18.665], [8.462, 7.359, 18.532], [3.114, 2.015, 22.703], [3.117, 7.266, 22.711], [1.287, 6.208, 17.33], [6.613, 5.895, 21.238], [4.991, 5.749, 17.611], [10.078, 10.191, 17.494], [4.747, 1.313, 16.813], [4.86, 4.783, 20.948], [6.609, 7.267, 22.706], [6.612, 2.015, 22.701], [3.05, 6.222, 19.164], [10.098, 1.014, 19.1], [4.859, 7.308, 20.751], [3.023, 8.66, 18.752], [4.86, 2.057, 20.747], [10.109, 2.014, 22.706], [1.362, 10.032, 20.946], [3.112, 0.646, 21.232], [1.359, 7.31, 20.757], [3.155, 0.836, 18.96], [8.268, 2.299, 18.643], [8.364, 8.56, 22.337], [2.969, 5.082, 17.47], [3.111, 9.708, 22.759], [1.359, 2.059, 20.749], [4.861, 3.308, 22.333], [10.114, 9.706, 22.762], [10.11, 7.264, 22.715], [1.245, 7.6, 18.69], [10.112, 5.898, 21.241], [1.301, 2.387, 18.463], [1.361, 3.31, 22.335], [6.614, 0.644, 21.231], [3.111, 5.898, 21.24], [6.724, 9.999, 17.311], [1.273, 0.961, 17.107], [9.169, 4.075, 15.289], [6.491, 3.442, 18.332], [4.908, 1.229, 14.797], [4.828, 7.559, 18.631], [4.822, 2.151, 18.648], [6.612, 4.456, 22.761], [8.861, 6.436, 16.729], [3.445, 10.307, 14.936], [8.808, 10.017, 14.156], [4.819, 9.078, 17.202], [10.112, 4.455, 22.763], [2.988, 10.075, 17.23], [3.11, 4.456, 22.763], [0.536, 6.19, 14.897], [6.723, 1.425, 13.798], [9.417, 0.211, 12.917], [2.516, 7.177, 11.786], [8.845, 1.532, 12.212], [9.134, 7.542, 14.688], [4.195, 3.085, 14.389], [7.821, 6.024, 13.727], [8.351, 0.97, 17.181], [7.418, 0.124, 14.379], [7.506, 3.835, 13.052], [7.617, 2.329, 12.961], [8.288, 4.546, 14.179], [3.166, 9.173, 13.9], [6.171, 4.993, 18.26], [6.891, 6.009, 19.132], [1.222, 8.991, 16.992]]}, "structure_after_r2SCAN": {"cell_angstrom": [10.5, 10.5, 28.0], "elements": "O Si O O O O Si O O O Si O O Si O O Si Si Si O O Si O O O Si Si O Si O O O Si O O Si Si O O Si O Si O Si O O O O Si Si O O Si O O Si O O Si O O O O O O O Si O O O Si O O O Hf O O O O O Hf O O Hf O O Hf O O O Hf O O O Hf O O O Hf O Hf O O O O O O O O O O O Hf O O Hf Hf Hf O O Hf O O Hf Hf Hf Hf Hf Hf Hf O O O Hf Hf Hf O O O O O O Hf O O O Be Tb O Tb O O O Be O Be Be Be Be O O", "tags": "01001000101100110111010010110011010010011000100000010010000101110110111111221222111211221221211221211122211212222211212222212122211111112111121211111111111111111", "positions_angstrom": [[7.891, 5.193, 6.376], [9.281, 2.059, 10.644], [6.822, 0.282, 8.106], [1.609, 0.13, 8.056], [2.078, 1.489, 10.258], [0.536, 1.276, 5.935], [8.693, 3.921, 7.04], [8.406, 7.182, 8.077], [3.514, 9.204, 12.258], [0.491, 7.145, 7.97], [8.893, 4.779, 10.141], [7.858, 1.854, 9.891], [2.058, 3.404, 5.426], [9.74, 7.282, 9.016], [9.806, 6.113, 10.099], [6.991, 8.769, 9.923], [4.563, 2.6, 8.315], [3.844, 4.264, 13.078], [2.15, 6.369, 14.502], [7.499, 5.114, 10.852], [5.439, 8.671, 7.809], [9.96, 8.792, 11.453], [3.94, 5.146, 5.287], [1.858, 6.798, 5.697], [2.421, 5.666, 10.04], [4.308, 0.776, 5.986], [6.819, 5.44, 12.368], [0.311, 7.692, 12.254], [6.03, 9.64, 8.96], [7.02, 7.79, 5.903], [6.061, 9.645, 12.171], [4.206, 1.148, 11.982], [7.302, 1.797, 8.372], [9.92, 8.652, 9.827], [4.41, 7.724, 5.542], [0.564, 7.515, 6.373], [6.914, 8.402, 11.51], [9.622, 7.086, 5.745], [4.414, 2.258, 5.237], [3.301, 2.188, 11.033], [10.406, 10.255, 11.862], [1.221, 1.483, 8.859], [6.127, 2.892, 8.412], [3.434, 6.524, 6.023], [2.429, 7.906, 14.068], [3.928, 3.719, 7.36], [5.436, 10.142, 5.629], [4.317, 1.161, 7.578], [8.194, 6.815, 6.497], [3.628, 3.622, 5.771], [8.135, 2.38, 7.088], [2.7, 5.511, 13.137], [0.884, 2.815, 6.355], [3.536, 6.479, 7.633], [10.228, 1.431, 9.475], [1.424, 10.497, 6.434], [8.848, 4.271, 8.601], [2.868, 0.084, 5.698], [5.616, 8.594, 6.192], [9.723, 3.604, 10.868], [0.703, 9.109, 6.116], [6.247, 7.01, 11.869], [2.972, 3.387, 12.006], [4.842, 10.186, 9.936], [10.112, 3.799, 6.267], [4.17, 2.758, 9.833], [2.765, 6.762, 8.993], [1.507, 2.741, 7.872], [5.229, 4.907, 12.541], [8.442, 8.455, 12.049], [4.631, 10.126, 11.546], [2.774, 8.178, 9.654], [10.045, 9.062, 18.712], [6.663, 8.813, 18.568], [10.125, 0.944, 20.995], [8.378, 10.327, 20.708], [8.424, 9.272, 16.785], [6.626, 10.005, 22.52], [8.376, 7.604, 20.516], [8.373, 2.354, 20.509], [10.214, 5.219, 16.679], [3.311, 5.792, 15.427], [9.871, 3.739, 18.162], [4.875, 8.858, 22.097], [10.087, 6.448, 18.854], [6.534, 1.17, 18.826], [1.374, 8.86, 22.101], [1.374, 5.081, 20.711], [6.323, 10.3, 15.182], [4.874, 10.328, 20.705], [8.374, 3.605, 22.095], [1.455, 4.023, 16.813], [8.376, 5.079, 20.708], [3.3, 3.668, 18.456], [8.454, 7.707, 18.305], [3.126, 2.313, 22.464], [3.13, 7.564, 22.473], [1.399, 6.555, 17.027], [6.625, 6.193, 20.999], [4.995, 6.042, 17.386], [10.058, 10.478, 17.269], [4.814, 1.511, 16.608], [4.873, 5.08, 20.709], [6.622, 7.565, 22.468], [6.624, 2.313, 22.462], [3.059, 6.526, 18.945], [10.099, 1.282, 18.863], [4.871, 7.605, 20.513], [3.008, 8.962, 18.558], [4.873, 2.354, 20.508], [10.121, 2.312, 22.467], [1.374, 10.329, 20.708], [3.124, 0.944, 20.993], [1.372, 7.607, 20.518], [3.163, 1.134, 18.737], [8.27, 2.605, 18.395], [8.376, 8.857, 22.099], [3.001, 5.334, 17.296], [3.124, 10.006, 22.521], [1.371, 2.356, 20.511], [4.873, 3.605, 22.094], [10.126, 10.004, 22.524], [10.122, 7.562, 22.477], [1.256, 7.895, 18.446], [10.124, 6.195, 21.002], [1.314, 2.638, 18.273], [1.373, 3.607, 22.097], [6.627, 0.942, 20.993], [3.124, 6.195, 21.001], [6.682, 10.289, 17.145], [1.286, 1.25, 16.883], [9.003, 4.32, 15.441], [6.484, 3.741, 18.094], [4.91, 1.334, 14.598], [4.828, 7.842, 18.413], [4.849, 2.429, 18.42], [6.624, 4.753, 22.522], [8.942, 6.838, 16.495], [3.423, 10.431, 14.781], [8.864, 10.176, 14.095], [4.802, 9.32, 17.007], [10.124, 4.752, 22.524], [2.968, 10.337, 17.031], [3.123, 4.753, 22.524], [0.543, 6.164, 14.709], [6.736, 1.532, 13.637], [9.467, 0.366, 12.878], [2.374, 7.287, 11.704], [8.892, 1.671, 12.204], [9.272, 7.654, 14.383], [4.175, 3.186, 14.254], [7.824, 6.149, 13.632], [8.334, 1.29, 16.933], [7.443, 0.252, 14.258], [7.526, 3.954, 13.063], [7.663, 2.463, 12.912], [8.233, 4.71, 14.224], [3.126, 9.241, 13.828], [6.187, 5.289, 18.008], [6.91, 6.303, 18.879], [1.204, 9.276, 16.769]]}, "notes_on_the_results": {"known_limit": "Where our DFT code holds a lanthanide's 4f shell in the core, it uses pslibrary's PAW files with an added f projector. That projector was set by agreement with VASP, so a repeat in VASP isn't wholly independent. "}, "run_times": ["melt and quench of 2 cells with the learned potential PET-MAD, 64 runs (161 atoms): 2,638 to 6,477 s each on 4 vCPUs (AMD EPYC, Intel Xeon).", "r²SCAN relaxation in our DFT code, 128 runs (161 atoms): 132 to 972 s each on 16 vCPUs (AMD EPYC, Intel Xeon).", "HSE06 single point in our DFT code, 4 runs (161 atoms): 801 to 875 s each on 16 vCPUs (AMD EPYC, Intel Xeon)."]}